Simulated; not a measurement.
{"formula": "TaPtS5", "space_group": "Cmcm", "property": "plasma frequency and Fermi velocity", "method": {"name": "r²SCAN+rVV10", "program": "The DFT code and BoltzTraP2 26.3.1", "known_error": "In our tests on 28 metals, its plasma frequencies missed the measured ones by 13% in the median and were mostly too high, most of all in the magnets Fe and FeSn, at 1.7 and 2.6 times the measured."}, "notes": ["BoltzTraP2 interpolated the bands from 6782 irreducible k-points. The sums over the Fermi surface are at 300 K, without spin–orbit coupling. The plasma frequency is Drude's, unscreened. All electrons are taken to have one mean free path λ, which isn't calculated. Correlations that make electrons heavier are left out."], "values": {"plasma_frequency_eV": 2.47, "rms_fermi_velocity_1e5_m_per_s": 4.79, "resistivity_times_mean_free_path_1e-16_ohm_m2": 42.4, "lowest_plasma_frequency_eV": 0.51, "highest_plasma_frequency_eV": 3.27, "resistivity_times_mean_free_path_along_best_axis_1e-16_ohm_m2": 25.5, "resistivity_times_mean_free_path_along_worst_axis_1e-16_ohm_m2": 461}, "structure": {"cell": {"a": 3.376, "b": 12.066, "c": 13.569}, "sites": [["Pt", "4a", 0, 0, 0], ["Ta", "4c", 0, 0.4964, 0.25], ["S", "4c", 0, 0.846, 0.25], ["S", "8f", 0, 0.1026, 0.1486], ["S", "8f", 0, 0.3941, 0.0801]], "relaxed_in": "r²SCAN+rVV10", "starting_structure": "a calculated one from the Open Quantum Materials Database"}, "ground_state": {"method": "r²SCAN+rVV10", "program": "dft", "energy_above_hull_meV_per_atom": 63, "magnetic_order": "none"}, "notes_on_the_results": {"notes": ["The plasma frequency is 3.27 eV along a, 2.72 along c and 0.51 along b, with a root mean square of 2.47. On their own k-mesh, these sums have 0.20 states per eV and atom at the Fermi level.", "The resistivity times λ is 25.5 × 10⁻¹⁶ Ω m² along a, 33.9 along c and 461 along b, with a harmonic mean of 42.4."]}, "run_times": {"this_property": ["r²SCAN+rVV10 single point with band energies, 17 runs (14 atoms, 225 k-points): from 12 s (bands at 68 k-points) to 79 s (bands at 1,216 k-points) on 16 vCPUs (AMD EPYC), summing to 10 min.", "BoltzTraP2, band interpolation and Boltzmann transport, 5 runs (14 atoms, 5 bands): from 2 s (68 irreducible k-points) to 28 s (2,432 irreducible k-points) on 4 vCPUs (Intel Xeon), summing to 41 s.", "BoltzTraP2, band interpolation and Boltzmann transport (14 atoms, 5 bands, 6,782 irreducible k-points): 2.4 min on 32 vCPUs (Intel Xeon).", "Together these used 4.0 vCPU-hours."]}}